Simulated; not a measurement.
{"step": "SiH3CH3* → CH3* + SiH3*", "covered_by": "PF3*, 7 in the cell, or 4.4 a nm²", "face": "PtSi(011)", "about": "Part of a network of reactions for the thermal atomic layer deposition of PtSi on itself. The slab was cut from the crystal at rev-vdW-DF2's lattice (a = 5.657, b = 3.626, c = 5.967 Å), and is 8.2 Å thick, with its lowest 50% of atoms held and Si outermost. In rev-vdW-DF2 it had the lowest surface energy of 37 endings of 9 low-index faces that aren't polar, each in its smallest cell, at chemical potentials midway between those of the film's equilibria with its two neighbouring solids. In rev-vdW-DF2's tests of this slab with Cl, CO and an adatom, a finer k-mesh than the energies' moved an energy of adsorption by up to 0.02 eV (1.4%), and more held layers by 0.11 eV (9.7%), where the percentages are of those energies' mean size.", "method": "Plane-wave PAW DFT in our DFT code. rev-vdW-DF2 made the structures and vibrations, from starts that learned potentials proposed, and r²SCAN+rVV10, optB88-vdW and RPBE are single points on those structures. optB88-vdW is close kin to rev-vdW-DF2, so their agreement shows little. RPBE has no dispersion, so it binds large fragments too weakly, to the slab and to each other. A star marks what is adsorbed. Energies are electronic, with no zero-point energy unless they say so. PET-MAD ran with D3 dispersion. The slab is Pt48Si48, with its lowest 48 atoms held, in a cell of 1.58 nm² by 27.5 Å, with a dipole correction. Its k-mesh is 2×2 shifted for structures and 2×2 shifted for energies, which are extrapolated from a Gaussian smearing of 0.2 eV. Each energy had a search for lower electronic states. rev-vdW-DF2's also tested for a magnet, and the other methods have spin only where it found one. In a bond or a structure the slab's atoms are marked (s) and the layer's (l), and z is from the slab's highest atom under the layer alone. Atoms count as bonded within 1.22 times the sum of their covalent radii plus 0.1 Å, and hollows of different stacking aren't told apart. Wavenumbers are with the slab held still, so by the reduced mass the stretch of a bond to one of its atoms is too low, by up to about half where that atom is much the lighter. The layer is held still too, so the stretch of a heavy atom's bond to one of its light atoms can be several times too low. The layer's copies are spectators, and whatever the equation names is added to them. Every structure has that same count, which stay whole on the slab but are arranged anew, and its energy is taken against the layer alone, as its own search arranged it, which needn't be the lowest way. What is added can squeeze the spectators into the rest of a small cell, which can cost more than on a wide face at this coverage. Only a metal atom that is added, bare or in a complex, may bond to spectators, and not if one of its ligands is their like. Any other bond to one counts as another species, and so as another step. Whether such a layer would form, or last at a process's temperature, isn't tested here. Each reactant and product is at its lowest found, in a cell of its own with the whole layer. But SiH3CH3* was sought by landing the free molecule, so a lower form may lie behind a barrier. A path may pass through such a form, and the values still count from the given one.", "the_layer_alone_in_rev-vdW-DF2": {"copies_by_their_bonds": {"P to 1 Pt": 3, "P to 1 Si": 2, "P to 2 Si": 2}}, "search": "The learned potential PET-MAD began 18 scans and 40 guesses with the bonds half made, tried tops in 112 further arrangements of the spectators, and refined the lowest. DFT tried 2 of its lowest paths, and a lower one may exist. Moves between sites, of the spectators too, are taken to be faster than the step.", "known_errors": ["Against 15 barriers of small molecules on Ru, Rh, Ir and NiAl, derived from measurements (three are those of functionals that match molecular beams, one of them RPBE), the mean absolute error was 0.41 eV (46% of the mean size) in rev-vdW-DF2, 0.50 (55%) in r²SCAN+rVV10, 0.35 (39%) in optB88-vdW and 0.16 (18%) in RPBE. On average rev-vdW-DF2 put the 7 from the gas 0.56 eV (77%) too low, the 5 splittings on the surface 0.29 eV (31%) too low and the 3 recombinations 0.28 eV (22%) too high. In rev-vdW-DF2, 29 differences between them of over 0.2 eV (0.87 on average) were 58% off, and 86% had the right sign. So rev-vdW-DF2 missed our pass mark (0.2 eV and 25%, with differences under 50% off and 85% right in sign). RPBE met it. Trends between faces are barely tested. No measured case had a halogen, a precursor or a large ligand, or was on Mo or a silicide.", "That check is of clean faces. Among spectators only two values were checked, water's binding among O on Ru and CO's barrier to burning among O on Rh (with 0.44 of a layer, against the measured 0.5), and the mean absolute error was 0.18 eV (20% of the mean size) in rev-vdW-DF2, 0.33 (37%) in r²SCAN+rVV10, 0.18 (21%) in optB88-vdW and 0.27 (30%) in RPBE. These are too few for a pass.", "A lower arrangement may exist. A fragment that is no step's reactant has seldom had such a start.", "Of 161 random states and tops on covered faces, a search twice as long from another seed found one lower by over 0.1 eV for 29 (18%), by 1.12 eV at most, and only a higher one for 25. It found one for 1 of the 2 that had none.", "In 14 random cases with no spin in the narrower cells, VASP's r²SCAN+rVV10 gave the saddles' heights over their two ends within 0.008 eV of this program's on average (1.0% of their mean size), and 0.04 eV at worst."], "outcome": "The top is a saddle that was converged on DFT's forces, with a negative curvature along its mode. DFT relaxations from its two sides gave the structures before and after it. Those could stop at 0.05 eV/Å, so either may be a shelf and no true minimum.", "top_above_the_reactants_eV": {"covered": {"rev-vdW-DF2": 1.26, "r²SCAN+rVV10": 1.08, "optB88-vdW": 1.35, "RPBE": 1.84, "range": "0.76 eV, 55% of their mean size (0.27 eV without RPBE)"}, "clean": {"rev-vdW-DF2": 1.23, "r²SCAN+rVV10": 1.16, "optB88-vdW": 1.33, "RPBE": 1.54}}, "top_above_the_free_molecule_eV": {"covered": {"rev-vdW-DF2": 0.92, "r²SCAN+rVV10": 0.75, "optB88-vdW": 0.88, "RPBE": 1.96, "range": "1.21 eV, 107% of their mean size (0.17 eV without RPBE)", "signs": "agree"}, "clean": {"rev-vdW-DF2": 0.92, "r²SCAN+rVV10": 0.83, "optB88-vdW": 0.95, "RPBE": 1.71}}, "top_above_the_products_eV": {"covered": {"rev-vdW-DF2": 2.37, "r²SCAN+rVV10": 2.65, "optB88-vdW": 2.39, "RPBE": 2.33, "range": "0.32 eV, 13% of their mean size (0.28 eV without RPBE)"}, "clean": {"rev-vdW-DF2": 2.64, "r²SCAN+rVV10": 2.87, "optB88-vdW": 2.67, "RPBE": 2.91}}, "reaction_energy_eV": {"covered": {"rev-vdW-DF2": -1.11, "r²SCAN+rVV10": -1.57, "optB88-vdW": -1.04, "RPBE": -0.49, "range": "1.08 eV, 103% of their mean size (0.53 eV without RPBE)", "signs": "agree"}, "clean": {"rev-vdW-DF2": -1.41, "r²SCAN+rVV10": -1.71, "optB88-vdW": -1.35, "RPBE": -1.36}}, "rise_of_the_top_from_the_clean_face_eV": {"rev-vdW-DF2": -0.01, "r²SCAN+rVV10": -0.08, "optB88-vdW": -0.06, "RPBE": 0.25, "range": "0.33 eV, of values near zero (0.07 eV without RPBE)", "signs": "differ, but only by RPBE's"}, "rates": {"about": "By transition-state theory, at kT/h over the highest in free energy of the top and the two sides, with no tunnelling, diffusion or count of equivalent paths. Where two fragments meet, a constant is per site, and is to be multiplied by both coverages. The adsorbate's atoms vibrate harmonically on a rigid slab, with imaginary modes and those under 50 cm⁻¹ raised to that, which understates the entropy of what is loosely bound. They leave out the layer's own vibrations and the entropy of its arrangements.", "°C": [200, 300, 400], "forward": {"rev-vdW-DF2_zero_point_change_to_the_top_eV": 0.0, "rev-vdW-DF2_prefactor_over_the_top_at_300_°C_per_s": "3.6e+10", "log10_rate_constant_per_s": {"rev-vdW-DF2": [-2.8, -0.5, 1.1], "r²SCAN+rVV10": [-0.9, 1.0, 2.4], "optB88-vdW": [-3.8, -1.3, 0.4], "RPBE": [-9.0, -5.6, -3.3], "range": [8.1, 6.6, 5.7], "range_without_RPBE": [2.9, 2.3, 2.0]}}, "backward": {"rev-vdW-DF2_zero_point_change_to_the_top_eV": -0.03, "rev-vdW-DF2_prefactor_over_the_top_at_300_°C_per_s": "9.3e+12", "log10_rate_constant_per_s": {"rev-vdW-DF2": [-12.0, -7.6, -4.5], "r²SCAN+rVV10": [-14.9, -10.0, -6.6], "optB88-vdW": [-12.2, -7.8, -4.7], "RPBE": [-11.5, -7.2, -4.2], "range": [3.4, 2.8, 2.4], "range_without_RPBE": [2.9, 2.4, 2.1]}}, "from_the_gas": {"about": "Of an ideal gas that is trapped at every collision, and then either leaves or takes this step, on 15 sites a nm². It assumes a free way to where the path begins, which may be a ready hole in the layer, so the real chance may be orders of magnitude lower.", "collisions_per_site_and_s_at_10_Pa": [12000.0, 11000.0, 10000.0], "log10_chance_per_collision_if_the_way_in_is_free": {"rev-vdW-DF2": [-14.5, -12.6, -11.3], "r²SCAN+rVV10": [-12.8, -11.2, -10.1], "optB88-vdW": [-14.2, -12.3, -11.0], "RPBE": [-25.7, -21.8, -19.1], "range": [12.9, 10.6, 9.0], "range_without_RPBE": [1.7, 1.4, 1.2]}}}, "in_rev-vdW-DF2": {"apart": {"SiH3CH3*": "it lies clear of the slab", "CH3*": "C to 1 Si", "SiH3*": "Si to 1 Si"}, "along_the_path": {"before": {"eV_against_the_top_on_the_structures_mesh": -1.19, "parting_C1–Si5_Å": 1.88, "bonded": "it lies clear of the slab"}, "top": {"eV_against_the_top_on_the_structures_mesh": 0.0, "parting_C1–Si5_Å": 2.28, "bonded": "C to 1 Si"}, "after": {"eV_against_the_top_on_the_structures_mesh": -1.73, "parting_C1–Si5_Å": 3.36, "bonded": "C to 1 Si; Si to 1 Si"}}, "at_the_top": {"bonds_to_the_slab_Å": {"C1–Si(s)": [2.0]}, "own_bonds_Å": {"C1–H2": 1.1, "C1–H3": 1.12, "C1–H4": 1.09, "C1–Si5": 2.28, "Si5–H6": 1.48, "Si5–H7": 1.47, "Si5–H8": 1.49}, "bader_charge_e": 0.04, "bader_charges_e": {"C1": -0.79, "H2": 0.1, "H3": 0.01, "H4": 0.1, "Si5": 2.46, "H6": -0.6, "H7": -0.6, "H8": -0.63}, "work_function_eV": {"the_layer_alone": 5.49, "with_it": 4.94}, "wavenumbers_cm-1": "271i 92 131 172 249 286 329 359 487 549 786 850 860 920 938 1017 1282 1378 2168 2229 2285 2737 3022 3120", "to_the_nearest_spectators_Å": ["H7–F(l) 2.32", "H6–F(l) 2.71", "C1–F(l) 2.83"], "structure_Å": "C1 0.00 0.00 1.61; H2 0.39 -1.03 1.65; H3 -1.10 0.15 1.47; H4 0.47 0.70 2.31; Si5 -1.51 -0.96 3.02; H6 -2.88 -0.43 2.86; H7 -1.30 -2.42 3.06; H8 -0.81 -0.28 4.14; Si(s) 0.14 0.49 -0.32; F(l) -0.49 -4.25 1.90; F(l) -5.15 1.00 2.47; F(l) 2.64 -0.86 2.15"}}, "notes": ["In RPBE the reactant lies above the free molecule at this structure, so barriers and rates from that state mean little there."], "doubts": ["Some of these results are doubtful; see the notes after them."], "notes_on_the_results": {"doubts": ["In rev-vdW-DF2 3 of 6 starts of CH3* didn't stay as they were. The lowest of those bonded to a spectator, or changed or pushed off one, 0.27 eV above the given state.", "In rev-vdW-DF2 3 of 6 starts of SiH3* didn't stay as they were. The lowest of those bonded to a spectator, or changed or pushed off one, 0.36 eV above the given state.", "The top is taken against the reactant's rearranged layer too."]}, "run_times": ["a search for a fragment's layers with the learned potential PET-MAD (144 atoms): 4,446 s on 16 vCPUs (AMD EPYC).", "anneals by molecular dynamics, and relaxations with a learned potential, and not DFT (124 atoms): 162 s on one shared H100.", "relaxations with a learned potential, and not DFT (124 atoms): 2 s on one shared H100.", "rev-vdW-DF2 relaxation of a slab in our DFT code, 5 runs (124 atoms): 294 to 416 s each on 16 vCPUs (AMD EPYC, Intel Xeon).", "rev-vdW-DF2 single point on a slab in our DFT code, with a search for lower electronic states, 6 runs (124 to 132 atoms): 66 to 608 s each on 16 vCPUs (AMD EPYC, Intel Xeon).", "a search for a fragment's poses with the learned potential PET-MAD (104 atoms): 218 s on 16 vCPUs (AMD EPYC).", "a search for a step's saddles with the learned potential PET-MAD, 2 runs (104 to 132 atoms): 2,210 to 4,418 s each on 16 vCPUs (AMD EPYC, Intel Xeon).", "a search for a fragment's poses among spectators with the learned potential PET-MAD (132 atoms): 529 s on 16 vCPUs (AMD EPYC).", "rev-vdW-DF2 search for a saddle and its ends in our DFT code, with the learned potential PET-MAD choosing the steps (132 atoms): 2,900 s on 16 vCPUs (Intel Xeon).", "r²SCAN+rVV10 single point on a slab in our DFT code, with a search for lower electronic states, 3 runs (124 to 132 atoms): 622 to 740 s each on 16 vCPUs (Intel Xeon).", "optB88-vdW single point on a slab in our DFT code, with a search for lower electronic states, 3 runs (124 to 132 atoms): 86 to 120 s each on 16 vCPUs (Intel Xeon).", "RPBE single point on a slab in our DFT code, with a search for lower electronic states, 3 runs (124 to 132 atoms): 34 to 39 s each on 16 vCPUs (AMD EPYC).", "rev-vdW-DF2 force constants of an adsorbate by finite differences in our DFT code, 2 runs (132 atoms): 981 to 1,651 s each on 16 vCPUs (Intel Xeon)."]}